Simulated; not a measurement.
{"formula": "TiTa3Mo", "space_group": "Cm", "property": "plasma frequency and Fermi velocity", "method": {"name": "r²SCAN", "program": "The DFT code and BoltzTraP2 26.3.1", "known_error": "In our tests on 28 metals, its plasma frequencies missed the measured ones by 13% in the median and were mostly too high, most of all in the magnets Fe and FeSn, at 1.7 and 2.6 times the measured."}, "notes": ["BoltzTraP2 interpolated the bands from 1859 irreducible k-points. The sums over the Fermi surface are at 300 K, without spin–orbit coupling. The plasma frequency is Drude's, unscreened. All electrons are taken to have one mean free path λ, which isn't calculated. Correlations that make electrons heavier are left out."], "values": {"plasma_frequency_eV": 4.75, "rms_fermi_velocity_1e5_m_per_s": 3.83, "resistivity_times_mean_free_path_1e-16_ohm_m2": 9.05, "lowest_plasma_frequency_eV": 4.44, "highest_plasma_frequency_eV": 5.01, "resistivity_times_mean_free_path_along_best_axis_1e-16_ohm_m2": 8.24, "resistivity_times_mean_free_path_along_worst_axis_1e-16_ohm_m2": 10.1}, "structure": {"cell": {"a": 13.46, "b": 4.543, "c": 2.852, "beta": 97.88}, "sites": [["Ti", "2a", 0, 0, 0], ["Ta", "2a", 0.1939, 0, 0.7117], ["Ta", "2a", 0.4022, 0, 0.5301], ["Ta", "2a", 0.7955, 0, 0.1602], ["Mo", "2a", 0.5974, 0, 0.3554]], "relaxed_in": "r²SCAN", "starting_structure": "a calculated one from the Alexandria database"}, "ground_state": {"method": "r²SCAN", "program": "dft", "energy_above_hull_meV_per_atom": 60, "magnetic_order": "none"}, "notes_on_the_results": {"notes": ["The plasma frequency is 5.01 eV at 15° from a, 4.79 at 15° from the normal to the ab plane and 4.44 along b, with a root mean square of 4.75. On their own k-mesh, these sums have 1.02 states per eV and atom at the Fermi level.", "The resistivity times λ is 8.24 × 10⁻¹⁶ Ω m² at 12° from a, 9.00 at 12° from the normal to the ab plane and 10.1 along b, with a harmonic mean of 9.05."]}, "run_times": {"this_property": ["r²SCAN single point with band energies, 3 runs (5 atoms, 528 k-points): from 25 s (bands at 237 k-points) to 32 s (bands at 320 k-points) on 4 vCPUs (AMD EPYC), summing to 89 s.", "r²SCAN single point with band energies, 2 runs (5 atoms, 528 k-points): 11 s (bands at 651 k-points) and 20 s (bands at 1,859 k-points) on 16 vCPUs (AMD EPYC).", "BoltzTraP2, band interpolation and Boltzmann transport, 3 runs (5 atoms, 7 bands): from 6 s (237 irreducible k-points) to 22 s (1,859 irreducible k-points) on 4 vCPUs (AMD EPYC), summing to 34 s.", "Together these used 16 vCPU-minutes."]}}